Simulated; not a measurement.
{"formula": "C12H24N6O6S4", "space_group": "P-1", "property": "band gap", "method": {"name": "HSE06, without phonons or spin–orbit coupling, but for the values that name the coupling", "program": "dft", "known_error": "In our tests on crystals of molecules or rare-gas atoms, HSE06's gap was 2 to 4.6 eV narrower than our G₀W₀'s and 3.8 narrower than one measured band gap, though 0.3 above one edge of absorption."}, "notes": ["Coordinates of k are in the reciprocal axes of the conventional cell."], "structure": {"cell": {"a": 7.217, "b": 7.521, "c": 10.811, "alpha": 96.49, "beta": 99.51, "gamma": 118.31}, "sites": [["C", "2i", 0.0163, 0.4674, 0.1645], ["C", "2i", 0.0463, 0.5678, 0.0603], ["C", "2i", 0.0983, 0.7425, 0.8782], ["C", "2i", 0.3476, 0.2627, 0.8593], ["C", "2i", 0.405, 0.1526, 0.3658], ["C", "2i", 0.4789, 0.4897, 0.9272], ["H", "2i", 0.0746, 0.5435, 0.2648], ["H", "2i", 0.1433, 0.8559, 0.8196], ["H", "2i", 0.138, 0.1781, 0.3668], ["H", "2i", 0.1493, 0.8795, 0.3783], ["H", "2i", 0.1894, 0.1864, 0.8822], ["H", "2i", 0.3041, 0.8292, 0.6322], ["H", "2i", 0.3091, 0.5991, 0.6409], ["H", "2i", 0.3691, 0.4051, 0.3592], ["H", "2i", 0.3665, 0.4362, 0.1001], ["H", "2i", 0.3877, 0.8746, 0.3734], ["H", "2i", 0.3904, 0.5686, 0.8973], ["H", "2i", 0.4351, 0.1821, 0.8867], ["O", "2i", 0.1645, 0.3164, 0.648], ["O", "2i", 0.1662, 0.9924, 0.6424], ["O", "2i", 0.502, 0.3113, 0.656], ["N", "2i", 0.2935, 0.2513, 0.3583], ["N", "2i", 0.3057, 0.9534, 0.3713], ["N", "2i", 0.3857, 0.7501, 0.6345], ["S", "2i", 0.1712, 0.8214, 0.0439], ["S", "2i", 0.2914, 0.2187, 0.6888]], "relaxed_in": "r²SCAN+rVV10", "starting_structure": "a measured one from the Crystallography Open Database"}, "values": {"band_gap_eV": 4.4, "gap_type": "direct", "valence_top_at": "zone-boundary point k = (0, 0.5, −0.5)", "conduction_bottom_at": "zone-boundary point k = (0, 0.5, −0.5)", "least_direct_gap_eV": 4.4, "band_gap_with_spin_orbit_eV": 4.4}, "ground_state": {"method": "r²SCAN+rVV10", "program": "dft", "energy_above_hull_meV_per_atom": 119, "band_gap_eV": 3.68, "magnetic_order": "none"}, "notes_on_the_results": {"notes": ["The conduction bands are as low at the zone-boundary point k = (0, 0.5, 0), to within 0.01 eV.", "Spin–orbit coupling doesn't change the gap in r²SCAN on this structure, and so is taken not to change HSE06's."]}, "run_times": {"this_property": ["HSE06 single point with band energies (52 atoms, 18 k-points, bands at 6 k-points): 65 s on 16 vCPUs (Intel Xeon).", "r²SCAN single point, 2 runs (52 atoms): 8 s (18 k-points) and 17 s (90 k-points) on 16 vCPUs.", "r²SCAN single point with band energies, 2 runs (52 atoms, 18 k-points): 11 s (bands at 32 k-points) and 14 s (bands at 87 k-points) on 16 vCPUs (AMD EPYC).", "r²SCAN+SOC single point with band energies (52 atoms, 18 k-points, with a search for the band edges over many further k-points): 21 s on 16 vCPUs (AMD EPYC).", "Together these used 36 vCPU-minutes.", "Of these, the runs added for a study of the band edges with spin–orbit coupling (methods run: r²SCAN, r²SCAN+SOC) used 19 vCPU-minutes.", "A calculation may also rest on runs that weren't added for it."]}}